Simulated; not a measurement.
{"formula": "K2ReN3", "space_group": "Cmcm", "property": "orbital make-up of the electronic states", "method": {"name": "r²SCAN, with Löwdin's projections of the states", "program": "our DFT code", "known_error": "In our tests on 61 crystals, our DFT code and VASP agreed within 0.05 eV on a centre and 1 point on a share nine times in ten, but another choice of orbitals often changes a share by 10 to 60% of itself, and typically moves a centre by 0.1 eV, or by 0.3 for an early metal's d and 0.7 for a metal's p."}, "notes": ["Our DFT code projects the states on free atoms' orbitals, made orthogonal by Löwdin's method, and our own script averages over energy, so counts and shares are approximate.", "A shell's centre is the mean energy of the middle 80% of its filled states, over all its element's atoms, and its marks are the means around their 10% and 90% points. Its count includes its share of the bonds, so a formally empty shell has one too.", "What a shell has below the lowest energy that is counted, as in the 2s bands of N, O and F, is left out, so its count can be short.", "Energies are from the valence-band top, and states are counted down to −12 eV, or −17 for K 3p. A shell may have gaps between its marks, so its centre is a mean and needn't be a level. Weight in a distant band can pull a mark far out, and the centre too.", "The shares of the highest filled and the lowest empty state are means over any states that are degenerate with them. Those within 0.3 eV can differ, since a flatter band nearby can outweigh that state.", "The rest of the states lies in shells that aren't named, such as most elements' outer s, or in no orbital, as between the atoms. Most metals' empty p shells aren't projected on, so their neighbours' counts and shares take in part of that weight.", "These states are calculated without spin–orbit coupling, which would split Re 5d."], "caution": "The crystal's structure or ground state is in some doubt; see the notes after the results.", "structure": {"cell": {"a": 11.856, "b": 6.852, "c": 6.022}, "sites": [["K", "8g", 0.1533, 0.2965, 0.25], ["Re", "4c", 0, 0.8384, 0.25], ["N", "4a", 0, 0, 0], ["N", "8g", 0.1212, 0.6917, 0.25]], "relaxed_in": "r²SCAN", "starting_structure": "a calculated one from the Alexandria database"}, "values": {"filled_shells": {"K 3p": {"electrons_per_atom": 6.0, "centre_eV": -13.24, "lower_mark_eV": -13.8, "upper_mark_eV": -12.8}, "Re 5d": {"electrons_per_atom": 4.3, "centre_eV": -4.27, "lower_mark_eV": -6.0, "upper_mark_eV": -2.9}, "N 2p": {"electrons_per_atom": 4.1, "centre_eV": -2.3, "lower_mark_eV": -5.3, "upper_mark_eV": -0.2}}, "shares_within_0.3_eV_of_the_valence_band_top_percent": {"N 2p": 96, "the rest": 4}, "shares_within_0.3_eV_of_the_conduction_band_bottom_percent": {"Re 5d": 52, "N 2p": 33, "the rest": 15}, "shares_of_the_highest_filled_state_percent": {"N 2p": 96, "the rest": 4}, "shares_of_the_lowest_empty_state_percent": {"Re 5d": 52, "N 2p": 29, "the rest": 18}}, "ground_state": {"method": "r²SCAN", "program": "our DFT code", "energy_above_hull_meV_per_atom": 48, "magnetic_order": "none"}, "notes_on_the_results": {"notes": ["The highest energy at which K 3p holds most of the states is −12.78 eV, with no empty range between that and the next filled states.", "The remaining notes are on the crystal's structure and ground state.", "The crystal's relaxation began in space group Cmc2_1 with 12 atoms in the primitive cell, and ended within 0.03 Å of the higher symmetry of space group Cmcm.", "The crystal lies 48 meV per atom above another structure of this formula, one built by analogy with a form of Ba₂ReN₃, in space group Cmce.", "At its size, the gap in r²SCAN is typically 20 to 40% too narrow, by our tests, and can be under half the real one."]}, "run_times": {"this_property": ["Our DFT code, r²SCAN single point with density of states (12 atoms, 5×5×5 k-mesh, 900-point k-mesh for the density of states): 17 s on 16 vCPUs (AMD EPYC)."]}}